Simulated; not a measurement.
{"formula": "HfZr2CoCu2Al3", "space_group": "Amm2", "property": "plasma frequency and Fermi velocity", "method": {"name": "r²SCAN", "program": "The DFT code and BoltzTraP2 26.3.1", "known_error": "In our tests on 28 metals, its plasma frequencies missed the measured ones by 13% in the median and were mostly too high, most of all in the magnets Fe and FeSn, at 1.7 and 2.6 times the measured."}, "notes": ["BoltzTraP2 interpolated the bands from 235 irreducible k-points. The sums over the Fermi surface are at 300 K, without spin–orbit coupling. The plasma frequency is Drude's, unscreened. All electrons are taken to have one mean free path λ, which isn't calculated. Correlations that make electrons heavier are left out.", "The remaining notes are on the crystal's structure and ground state.", "r²SCAN puts the magnetic metals Cr, Fe and Co too low in energy beside many of their compounds, so one that has been made can seem unstable, most of all where that element is among its competing phases."], "structure": {"cell": {"a": 4.023, "b": 11.11, "c": 6.475}, "sites": [["Hf", "2a", 0, 0, 0], ["Zr", "4d", 0, 0.2028, 0.3921], ["Co", "2a", 0, 0, 0.6004], ["Cu", "4e", 0.5, 0.1647, 0.0946], ["Al", "2b", 0.5, 0, 0.355], ["Al", "4e", 0.5, 0.1209, 0.7162]], "relaxed_in": "r²SCAN", "starting_structure": "a calculated one from the Open Quantum Materials Database"}, "values": {"plasma_frequency_eV": 2.7, "rms_fermi_velocity_1e5_m_per_s": 2.57, "resistivity_times_mean_free_path_1e-16_ohm_m2": 18.9, "lowest_plasma_frequency_eV": 2.34, "highest_plasma_frequency_eV": 3.28, "resistivity_times_mean_free_path_along_best_axis_1e-16_ohm_m2": 14.2, "resistivity_times_mean_free_path_along_worst_axis_1e-16_ohm_m2": 22.8}, "ground_state": {"method": "r²SCAN", "program": "dft", "energy_above_hull_meV_per_atom": 4, "magnetic_order": "none"}, "notes_on_the_results": {"notes": ["The plasma frequency is 3.28 eV along a, 2.37 along c and 2.34 along b, with a root mean square of 2.70. On their own k-mesh, these sums have 0.68 states per eV and atom at the Fermi level.", "The resistivity times λ is 14.2 × 10⁻¹⁶ Ω m² along a, 22.5 along b and 22.8 along c, with a harmonic mean of 18.9."]}, "run_times": {"this_property": ["r²SCAN single point with band energies (9 atoms, 300 k-points, bands at 92 k-points): 26 s on 4 vCPUs (AMD EPYC).", "r²SCAN single point with band energies, 2 runs (9 atoms, 300 k-points): 17 s (bands at 235 k-points) and 18 s (bands at 320 k-points) on 16 vCPUs (AMD EPYC).", "BoltzTraP2, band interpolation and Boltzmann transport, 2 runs (9 atoms, 6 bands): 4 s (92 irreducible k-points) and 4 s (235 irreducible k-points) on 4 vCPUs (AMD EPYC).", "Together these used 12 vCPU-minutes."]}}